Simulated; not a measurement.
{"formula": "NaIn(CO3)2", "space_group": "R-3", "property": "band gap", "method": {"name": "HSE06, without phonons or spin–orbit coupling, but for the values that name the coupling", "program": "dft", "known_error": "In our tests on crystals other than halides to which it gave 4 to 6 eV, HSE06 missed 14 measured band gaps by 0.4 eV on average, nearly always too narrow, and 28 edges of absorption by as much, either way."}, "notes": ["Coordinates of k are in the reciprocal axes of the conventional cell."], "structure": {"cell": {"a": 4.867, "c": 16.334}, "sites": [["Na", "3a", 0, 0, 0], ["In", "3b", 0, 0, 0.5], ["C", "6c", 0, 0, 0.2418], ["O", "18f", 0.0143, 0.2708, 0.2428]], "relaxed_in": "r²SCAN", "starting_structure": "a calculated one from the Alexandria database"}, "values": {"band_gap_eV": 5.46, "gap_type": "indirect", "valence_top_at": "zone-boundary point k = (0.5, 0, 0.5)", "conduction_bottom_at": "zone-boundary point k = (0, 0, 1.5)", "least_direct_gap_eV": 6.37, "least_direct_gap_at": "Γ", "band_gap_with_spin_orbit_eV": 5.47}, "ground_state": {"method": "r²SCAN", "program": "dft", "energy_above_hull_meV_per_atom": 0, "band_gap_eV": 4.22, "magnetic_order": "none"}, "notes_on_the_results": {"notes": ["The gap with spin–orbit coupling is HSE06's, plus the 0.01 eV that the coupling adds to the gap in r²SCAN on this structure."]}, "run_times": {"this_property": ["HSE06 single point with band energies (10 atoms, 4×4×4 k-mesh, bands at 2 k-points): 12 s on 16 vCPUs (Intel Xeon).", "r²SCAN+SOC single point with band energies (10 atoms, 98 k-points, with a search for the band edges over many further k-points): 6 s on 16 vCPUs (AMD EPYC).", "Together these used 4.8 vCPU-minutes.", "Of these, the runs added for a study of the band edges with spin–orbit coupling (methods run: r²SCAN+SOC) used 96 vCPU-seconds.", "A calculation may also rest on runs that weren't added for it."]}}